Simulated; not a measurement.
{"material": "amorphous Zr₆₄Y₃₆ oxynitride with 50% N", "nominal_atomic_percent": {"N": 29.64, "O": 29.64, "Y": 14.66, "Zr": 26.06}, "how_its_cells_were_made": "The learned potential PET-MAD-S 1.6 cooled 6 melts of about 100 atoms (starting temperature 4000 to 4400 K) at 95 to 790 K/ps, with its pressure corrected to DFT's, to 45% of their starting temperature, and then to 300 K in a few ps. VASP, in r²SCAN+rVV10 without spin, then relaxed each glass's atoms and volume at 0 K. Springs kept the hot anions from pairing. So fast a quench leaves more disorder than a real glass has, and the composition may really crystallise or unmix.", "cell": "Number 5 of 6. One cell's values scatter about the glass's.", "atoms_in_the_cell": {"N": 29, "O": 29, "Y": 15, "Zr": 25}, "structure": {"method": "A learned potential's quench, last relaxed in r²SCAN+rVV10 by our DFT code.", "cubic_cell_side_angstrom": 11.159, "positions_angstrom": {"N": [[10.37, 7.54, 7.88], [2.73, 1.04, 7.04], [2.22, 9.53, 8.69], [5.42, 9.55, 2.86], [10.38, 8.67, 2.18], [4.83, 8.5, 8.17], [1.37, 6.42, 10.64], [2.16, 9.0, 0.16], [3.21, 3.14, 3.47], [0.36, 4.46, 7.79], [4.92, 8.39, 10.9], [8.3, 5.7, 6.66], [2.62, 9.23, 5.89], [6.15, 5.26, 3.8], [4.24, 5.44, 1.08], [9.54, 5.41, 10.1], [11.01, 9.07, 5.31], [8.78, 3.67, 4.66], [11.0, 1.84, 6.9], [6.01, 10.92, 7.57], [6.0, 2.45, 9.47], [8.16, 10.7, 10.03], [5.51, 0.64, 1.1], [10.78, 10.3, 8.21], [2.1, 6.89, 7.65], [10.72, 0.46, 0.36], [0.01, 6.36, 5.1], [5.79, 3.03, 6.48], [7.07, 6.61, 1.46]], "O": [[9.38, 5.11, 1.97], [9.12, 2.53, 10.41], [5.24, 0.35, 4.71], [10.24, 8.5, 10.68], [2.6, 0.7, 0.98], [5.27, 5.94, 6.7], [8.24, 8.25, 4.48], [8.0, 11.12, 4.77], [7.5, 2.33, 2.37], [7.43, 8.02, 9.73], [2.87, 6.47, 4.9], [6.48, 5.41, 9.31], [2.59, 8.98, 2.99], [3.1, 3.38, 9.49], [1.92, 3.34, 0.85], [3.99, 5.96, 9.63], [2.97, 3.85, 6.72], [0.59, 3.78, 5.15], [7.16, 4.0, 0.32], [0.81, 1.83, 9.61], [2.52, 0.53, 4.12], [8.03, 8.81, 7.11], [10.75, 0.28, 3.94], [5.34, 8.6, 5.33], [11.11, 2.68, 2.54], [8.35, 10.89, 2.2], [1.3, 6.46, 2.57], [4.14, 11.01, 9.81], [8.52, 2.79, 7.85]], "Y": [[3.98, 9.93, 1.13], [6.82, 6.97, 7.85], [7.31, 1.65, 0.19], [4.1, 1.78, 10.8], [3.85, 5.18, 3.24], [10.99, 2.72, 0.3], [6.47, 7.59, 3.39], [0.84, 0.17, 5.7], [9.93, 1.11, 8.83], [11.02, 4.84, 3.38], [9.04, 6.84, 0.61], [1.36, 10.84, 10.33], [9.24, 1.76, 3.57], [4.7, 4.29, 8.22], [3.92, 2.15, 5.36]], "Zr": [[6.1, 9.61, 9.65], [9.67, 9.7, 3.83], [2.76, 4.9, 10.98], [6.79, 9.98, 5.93], [1.96, 1.9, 2.58], [5.65, 6.42, 11.1], [9.48, 10.2, 0.64], [6.38, 0.18, 2.88], [1.62, 2.59, 7.91], [10.07, 3.59, 6.42], [9.52, 7.25, 5.97], [3.73, 10.56, 7.8], [0.88, 7.83, 1.01], [7.47, 4.5, 2.26], [1.31, 7.86, 4.23], [3.81, 9.97, 4.31], [7.01, 4.49, 5.53], [9.28, 9.09, 8.85], [3.08, 7.89, 9.71], [8.09, 4.15, 9.6], [6.68, 1.76, 7.75], [3.9, 7.51, 6.6], [1.57, 5.3, 6.24], [0.02, 6.04, 9.04], [0.91, 8.73, 7.34]]}}, "density": {"method": "The volume that VASP's r²SCAN+rVV10 gave after the learned potential's quench.", "known_error": "It was 4% from the measured density (root mean square) in 45 oxide glasses and dense films.", "g_per_cm3": 5.36}, "thermal_conductivity": {"method": "Calculated by the harmonic theory of Allen and Feldman, in r²SCAN+rVV10 without spin, by our plane-wave PAW DFT code. That relaxed the cell's atoms again at its volume, to 0.003 eV/Å, and found its force constants by perturbation theory, at 500 eV and Γ. They were interpolated to 4×4×4 wavevectors, with the long-ranged forces of the Born charges. A mode's diffusivity sums its couplings to the others by the heat flux, and we gave that sum's delta function a Gaussian's standard deviation of 1.1 meV, which is four spacings of the lower half of the modes. The modes have Bose–Einstein statistics, and the structure is frozen at every temperature. Anharmonicity, the long free paths of sound waves, any electrons' heat and a film's interfaces are left out.", "known_error": "It usually reads low, and it failed its check on films. For about 55 bulk oxide glasses at room temperature, it gave a median 0.8 of the measured value, and 0.65 to 1.1 for eight in ten. About a quarter of those were measured as diffusivities, which we multiplied by our own heat capacities. For 19 oxide and nitride films the median was 0.8 too, but that range was 0.5 to 1.6, and it predicted the changes between one laboratory's films no better than assuming none. In–Zn and In–Ga–Zn oxides read 0.45 to 0.75, and no oxide of Hf or Zr could be checked. Other temperatures are nearly unchecked, and the cold values can be much lower still, as Si₃N₄'s was at 100 K.", "at_300_k_w_per_m_k": 0.948, "along_x_y_and_z_at_300_k_w_per_m_k": [0.942, 0.919, 0.983], "by_temperature_w_per_m_k": {"100 K": 0.5, "150 K": 0.682, "200 K": 0.806, "250 K": 0.89, "300 K": 0.948, "400 K": 1.02, "500 K": 1.06, "600 K": 1.08}}, "dielectric_response": {"method": "Perturbation theory in r²SCAN+rVV10 by our DFT code, on a shifted 2×2×2 mesh, with the ions' part from the harmonic modes at Γ. One soft mode can dominate that part in a cell.", "known_error": "These weren't themselves checked against measurements. In 356 oxide cells both constants were a median 2% above those of a method in VASP, whose static constant erred by about 25% against measured oxides. That one was 1.6 to 1.8 times too high for five of nine films with much La or Zr, and only 0.4 to 0.6 of the four highest measured constants, those of Nb₂O₅, SrTa₂O₆, LaLuO₃ and a bismuth borate.", "electronic_dielectric_constant": 5.93, "static_dielectric_constant": 28.7, "mean_born_charges_e": {"N": -3.34, "O": -2.74, "Y": 3.85, "Zr": 4.74}}, "notes_on_the_results": {"remarks": ["4 of the 6 melts showed Bragg peaks at first, and ended amorphous only when cooled again, faster."]}, "run_times": ["r²SCAN+rVV10 relaxation, perturbation theory with a field and Allen–Feldman sums in our DFT code (98 atoms): 647 s on 16 vCPUs (AMD EPYC)."]}